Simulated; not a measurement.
{"formula": "Ra2Ce2O5", "space_group": "Pbam", "property": "relaxed structure and formation energy", "method": {"name": "r²SCAN+U (U = 1 eV on Ce)", "program": "dft", "known_error": "On oxides and halides of Ce and uranium in our tests, it missed measured formation enthalpies by 0.04 eV per atom on average."}, "notes": ["The values with spin–orbit coupling rest on a further run, with no atom moved and the spins started along c. All the others leave it out.", "The hull is built from a list of measured and predicted phases of these elements, in the same method. Most of those were relaxed by a learned potential and then loosely by DFT, which in a few left the potential's cell as it was.", "The energies of the metals with a U, and of O₂, F₂ and Cl₂, each have a shift that is fitted to measured formation enthalpies.", "A label such as O1 counts that element's sites, in the structure's order.", "The formation energy is relative to bcc Ra, Ce's fitted energy and O₂'s fitted energy.", "Our list of phases has no other structure of this formula, so none was compared.", "Nearly all the compounds of Ra from which the hull is built are copies of like elements' compounds, so a missing competing phase is likelier than usual.", "Radium has no stable isotope, so this crystal is radioactive.", "The formation energy isn't corrected for spin–orbit coupling.", "In our tests on UO₂, CeO₂ and CeF₃, the gap in r²SCAN+U was about 1 to 3 eV too narrow (against the measured gaps in Chen and Kaltsoyannis, J. Phys. Chem. C 126, 11426, 2022; Lukens et al., Chemical Science, 2023; and Itoh et al., Journal of Luminescence, 2009).", "r²SCAN+U can choose the wrong magnetic order, or give one to a crystal that really has none."], "values": {"formation_energy_eV_per_atom": -3.248, "energy_above_hull_meV_per_atom": 44, "band_gap_eV": 0.77, "gap_is_direct": false, "least_direct_gap_eV": 0.83, "density_g_per_cm3": 7.32, "volume_Å3_per_atom": 20.47, "magnetic_order": "antiferromagnetic", "kind_of_order_is_decided_in_this_method": true, "net_moment_μB_per_formula_unit": 0.0, "band_gap_with_spin_orbit_eV": 0.76, "dimensions_of_bonding": 3, "is_polar": false, "nearest_neighbours_Å": {"Ce–O": 2.23, "Ra–O": 2.71}, "neighbours": {"Ra": "7 O (6 at 2.71 to 3.08 and 1 at 3.61 Å) [3 more O at 3.78 to 3.85 Å]", "Ce": "5 O (1 at 2.23, 3 at 2.34 and 1 at 2.38 Å) [CeO₅ square pyramid]", "O1": "2 Ce at 2.38 Å (180° apart) and 4 Ra at 3.08 Å", "O2": "2 Ce at 2.34 Å (147° apart) and 3 Ra (1 at 2.71, 1 at 2.80 and 1 at 3.61 Å)", "O3": "2 Ce at 2.23 and 2.34 Å (142° apart) and 2 Ra at 2.80 Å"}, "shortest_distances_of_other_pairs_Å": {"Ra–Ce": 3.88}, "lowest_mixture_of_other_formulas": [{"formula": "RaCe2O4", "space_group": "Pnma", "share_of_atoms": 0.778, "formation_energy_eV_per_atom": -3.49, "structure_is_by_analogy": true}, {"formula": "RaO", "space_group": "Fm-3m", "share_of_atoms": 0.222, "formation_energy_eV_per_atom": -2.601, "structure_is_by_analogy": true}], "energy_above_that_mixture_meV_per_atom": 44}, "structure": {"cell": {"a": 6.399, "b": 12.852, "c": 4.481}, "sites": [["Ra", "4g", 0.246, 0.11, 0], ["Ce", "4h", 0.2496, 0.3632, 0.5], ["O", "2b", 0, 0, 0.5], ["O", "4g", 0.1828, 0.4021, 0], ["O", "4h", 0.0856, 0.7104, 0.5]], "relaxed_in": "r²SCAN+U (U = 1 eV on Ce)", "before_relaxation": {"source": "a guess, made by putting other elements into another crystal's structure, with its cell estimated from like compounds, by learned potentials and a fit to DFT's volumes", "space_group": "Pbam", "cell": {"a": 6.348, "b": 12.836, "c": 4.407}, "sites": [["Ra", "4g", 0.2483, 0.1069, 0], ["Ce", "4h", 0.2427, 0.3644, 0.5], ["O", "2b", 0, 0, 0.5], ["O", "4g", 0.1884, 0.3987, 0], ["O", "4h", 0.1009, 0.7073, 0.5]]}}, "notes_on_the_results": {"notes": ["DFT reaches this structure both by itself and after a learned potential has taken the relaxation's first steps. No distortion of lower symmetry was looked for, except any that an order of spins or orbitals brings, so the crystal may be unstable against one.", "Through its 7 O, Ra shares a face with 1 Ra, edges with 3 Ra and 6 Ce, and corners with 4 Ra and 2 Ce. Through its 5 O, Ce shares edges with 6 Ra, and corners with 2 Ra and 5 Ce (Ce–O–Ce 142 to 180°).", "The relaxed crystal is itself among the listed phases, one built by analogy with a form of Ba₂Ce₂O₅.", "Occupations of the f shells' natural orbitals, out of 1 for each spin, with U = 1 eV on Ce: Ce, majority 0.87, 0.04 × 2, 0.02 × 2, 0.01, 0.00 and minority 0.04, 0.03, 0.02 × 3, 0.01, 0.00.", "The electrons with a U may settle in several states, and this is the lowest that a search found in this cell. The orbitals with a U have less symmetry than the starting structure, and the atoms were free to follow. The moment on Ce is the spin alone, without the orbital moment, which opposes the spin and is usually larger.", "The band gap is indirect, from the zone-boundary point k = (0, 0, 0.5) to Γ. The least direct gap lies at the zone-boundary point k = (0, 0, 0.5). Here k is in the reciprocal axes of the conventional cell."]}, "run_times": {"relaxation_and_ground_state": ["The learned potential PET-MAD, first guess at the structure, which DFT may not use (18 atoms): 12 s on 4 vCPUs (Intel Xeon).", "r²SCAN+U single point, 8 runs (18 atoms): from 94 s (40 k-points, light settings) to 5.6 min (30 k-points, spin-polarised) on 4 vCPUs (Intel Xeon), summing to 26 min.", "r²SCAN+U single point, 16 runs (spin-polarised): from 49 s (18 atoms, 40 k-points, light settings) to 12 min (18 atoms, 96 k-points) on 16 vCPUs, summing to 35 min.", "r²SCAN+U search for the lowest filling of the orbitals, 3 runs (18 atoms, 8 k-points, spin-polarised, light settings): 5.5 to 10 min each on 4 vCPUs (Intel Xeon), summing to 23 min.", "r²SCAN+U relaxation, 5 runs (18 atoms, spin-polarised): from 3.1 min (30 k-points, 6 steps) to 23 min (60 k-points, 10 steps) on 16 vCPUs (Intel Xeon), summing to 66 min.", "r²SCAN+U single point with band energies, 3 runs (18 atoms, spin-polarised): from 2.2 min (40 k-points, bands at 11 k-points) to 5.9 min (96 k-points, bands at 124 k-points) on 16 vCPUs (Intel Xeon), summing to 12 min.", "r²SCAN+U+SOC single point with band energies (18 atoms, 40 k-points, bands at 11 k-points): 15 min on 16 vCPUs (Intel Xeon).", "Together these used 37 vCPU-hours."]}}